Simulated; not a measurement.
{"formula": "CsBi2", "space_group": "Fd-3m", "property": "relaxed structure and ground state", "method": {"name": "BLYP", "program": "dft", "in_general": "The crystal is relaxed with density functional theory in a plane-wave PAW code, using BLYP, a GGA functional, with spin. DFT starts from a learned potential's guess (PET-MAD or PET-OMat) where that lies near the starting structure, and from the starting structure too where the guess goes far. A few collinear magnetic orders are tried wherever a moment survives, and the relaxation keeps the starting symmetry unless such an order lowers it. All this is at 0 K, for perfectly ordered crystals, without zero-point energy, spin–orbit coupling, a Hubbard U or long-range dispersion forces."}, "structure": {"origin_choice": 2, "cell": {"a": 10.124}, "sites": [["Cs", "8a", 0.125, 0.125, 0.125], ["Bi", "16d", 0.5, 0.5, 0.5]], "relaxed_in": "BLYP", "starting_structure": "a calculated one from the Materials Project", "before_relaxation": {"space_group": "Fd-3m", "origin_choice": 2, "cell": {"a": 9.759}, "sites": [["Cs", "8a", 0.125, 0.125, 0.125], ["Bi", "16d", 0.5, 0.5, 0.5]]}}, "values": {"volume_Å3_per_atom": 43.23, "density_g_per_cm3": 7.05, "formation_energy_eV_per_atom": -0.27, "band_gap_eV": 0.0, "magnetic_order": "none"}, "notes_on_the_results": {"notes": ["Relaxed CsBi₂: space group Fd-3m, 6 atoms in the primitive cell, 43.23 Å³ per atom, 7.05 g/cm³", "Neighbours: Cs has 12 Bi at 4.20 Å and 4 Cs at 4.38 Å. Bi has 6 Bi at 3.58 Å and 6 Cs at 4.20 Å.", "Formation energy: −0.270 eV per atom, from bcc Cs (space group Im-3m) and rhombohedral Bi (space group R-3m).", "The final k-mesh (8×8×8) was chosen by PBEsol single points, as the coarsest of those tried that came within 3 meV per atom and 0.03 GPa of a run with 21,952 points. A metal's energy can swing from one mesh to the next, so the next finer ones needn't come as near.", "Magnetism: no moments. No lower state came from starting with parallel or opposed spins.", "Band gap (BLYP): none, so it is a metal. The density of states at the Fermi level, averaged over about 0.1 eV, is 0.56 per eV per atom. It comes from the bands on a denser k-mesh, of about 3,000 points, which leaves it uncertain by about 5%."]}, "run_times": {"this_calculation": ["BLYP single point, 8 runs: from 3 s (6 atoms, 5×5×5 k-mesh, light settings) to 11 s (12 atoms, 64 k-points, spin-polarised, light settings) on 4 vCPUs (AMD EPYC), summing to 48 s.", "BLYP relaxation, 2 runs (6 atoms): 7 s (6×6×6 k-mesh, 5 steps) and 18 s (8×8×8 k-mesh, 4 steps) on 4 vCPUs.", "PBEsol single point, 5 runs (6 atoms): from 10 s (7×7×7 k-mesh) to 4.2 min (28×28×28 k-mesh) on 4 vCPUs (Intel Xeon), summing to 5.1 min.", "BLYP single point with band energies (6 atoms, 8×8×8 k-mesh, bands at 108 k-points): 16 s on 4 vCPUs (Intel Xeon).", "Together these used 26 vCPU-minutes."]}}